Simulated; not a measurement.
{"formula": "LuScO3", "space_group": "Pnma", "property": "quasiparticle band gap", "method": {"name": "G₀W₀ from r²SCAN with the DFT code's correction for the incomplete basis and the self-energy's off-diagonal terms, without phonons or spin–orbit coupling, but for the values that name the coupling", "program": "The DFT code, with the basis correction and the off-diagonal terms from", "known_error": "In our tests on 3 compounds of Lu, G₀W₀ from r²SCAN with the basis correction and the self-energy's diagonal alone was 0.5 eV (8%) wider than the one measured band gap, of 5.79 eV. It lay from 0 to 0.12 eV below the 2 measured optical gaps, which excitons can lower, and differed from them by 4% in the median. Spin–orbit coupling was included in 2 of those tests. This record also has the off-diagonal terms, which usually narrow the gaps of Lu's oxides. With them and with spin–orbit coupling, in one compound of Lu, G₀W₀ from r²SCAN was 0.1 eV (1%) wider than the one measured band gap, of 5.79 eV."}, "notes": ["For the gap with spin–orbit coupling, each band edge is moved as the coupling moves it in r²SCAN.", "r²SCAN puts lutetium's filled 4f level too high, so the change that the coupling makes there may be far too large.", "Excitons absorb light below this gap: by some tens of meV in a covalent semiconductor, by up to several tenths of an eV in an oxide, and by 1 to 4 eV where molecular ions or separate groups, such as NO₂⁻ or VO₄³⁻, hold them.", "Coordinates of k are in the reciprocal axes of the conventional cell."], "values": {"band_gap_eV": 7.05, "gap_type": "indirect", "valence_top_at": "Γ", "conduction_bottom_at": "zone-boundary point k = (0.5, 0, 0.5)", "least_direct_gap_eV": 7.2, "least_direct_gap_at": "Γ", "numerical_error_eV": 0.25, "quasiparticle_weight_at_valence_top": 0.78, "quasiparticle_weight_at_conduction_bottom": 0.8, "gap_between_the_same_states_in_r²SCAN_eV": 5.18, "gap_between_the_same_states_with_bare_exchange_eV": 16.5, "band_gap_with_spin_orbit_eV": 7.02, "least_direct_gap_with_spin_orbit_eV": 7.17}, "structure": {"cell": {"a": 5.647, "b": 7.896, "c": 5.338}, "sites": [["Lu", "4c", 0.0639, 0.25, 0.4772], ["Sc", "4a", 0, 0, 0], ["O", "4c", 0.4362, 0.25, 0.6392], ["O", "8d", 0.1922, 0.5729, 0.6887]], "relaxed_in": "r²SCAN", "starting_structure": "a calculated one from the Materials Project"}, "ground_state": {"method": "r²SCAN", "program": "dft", "energy_above_hull_meV_per_atom": 43, "band_gap_eV": 5.18, "magnetic_order": "none"}, "notes_on_the_results": {"notes": ["On 32 k-points, with the screening and the empty bands cut off at 100 eV, G₀W₀'s gap is an unconverged 6.91 eV between the two states that form the edges with the basis correction, but before the bands mix. Extrapolating the mesh, from 16 and 32 points, changes that by 0.00 eV. The DFT code's own correction for the incomplete basis, taken from two further runs on that finer mesh, one without it and one with it and with the program's own choice of bands and screening cutoff, changes it by +0.20 eV. The self-energy's off-diagonal terms, which let the bands mix, are from one more run on that mesh, and change the gap by −0.06 eV. The numerical error is about ±0.25 eV, mostly from the basis. The basis's share of that error isn't measured for this crystal, but is taken as 40% of the correction, and at least 0.25 eV. That of the mixing isn't estimated, and is left out.", "Where r²SCAN mixes Lu's filled 4f levels into the valence top, the off-diagonal terms can undo part of that and raise the top, though no second code has checked by how much.", "The weights Z, the gaps between the same states and any remark on the bands' order are for the states before they mix.", "The compact f levels of Lu converge very slowly with the basis in GW, so where they form a band edge, the gap rests on the DFT code's correction for that basis, and may be off by a few tenths of an eV. Its accuracy isn't established for Lu, where the error may be larger.", "The quasiparticle equation is linearised, but for the off-diagonal terms' effect, which is the difference between its roots with and without them. The weights Z are from the runs without the basis correction.", "The DFT code gives the quasiparticle levels and their correction for the basis, and our own scripts extrapolate them in k-points and interpolate them onto a denser mesh of k-points."]}, "run_times": {"this_property": ["G₀W₀@r²SCAN quasiparticle energies with their ground state (20 atoms, 16 k-points, 649 bands, 100 eV screening cutoff): 81 s on 4 vCPUs (AMD EPYC).", "G₀W₀@r²SCAN quasiparticle energies with their ground state (20 atoms, 32 k-points, 649 bands, 100 eV screening cutoff): 1.8 min on 16 vCPUs (AMD EPYC).", "r²SCAN single point with band energies (20 atoms, 36 k-points, bands at 7 k-points): 6 s on 4 vCPUs (AMD EPYC).", "G₀W₀@r²SCAN quasiparticle energies without the basis correction, with their ground state (20 atoms, 32 k-points, 649 bands, 100 eV screening cutoff): 4.0 min on 4 vCPUs (Intel Xeon).", "G₀W₀@r²SCAN quasiparticle energies with the basis correction, with their ground state (20 atoms, 32 k-points, 511 bands, 100 eV screening cutoff): 5.4 min on 4 vCPUs (Intel Xeon).", "G₀W₀@r²SCAN quasiparticle energies with the basis correction and off-diagonal terms, with their ground state (20 atoms, 32 k-points, 511 bands, 100 eV screening cutoff): 8.8 min on 4 vCPUs (Intel Xeon).", "r²SCAN+SOC single point with band energies (20 atoms, 36 k-points, with a search for the band edges over many further k-points): 20 s on 16 vCPUs (AMD EPYC).", "Together these used 1.9 vCPU-hours."]}}